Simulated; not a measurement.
{"title": "On bare α-Al₂O₃(0001), one Al atom takes 3 Me₂amd", "sort": "removal by an acid", "process": "A model of a step in thermal atomic layer etching. Materials and reagents are varied systematically, so this pair needn't be a known or workable etch.", "surface": "bare α-Al₂O₃(0001). The reacting atom is one of the top Al atoms, chosen for its low coordination. It starts with 3 O as neighbours.", "notation": "Each energy is that of its equation's right side less the left, so it's negative where energy is released. What isn't in square brackets is a gas. Me₂amd is N,N'-dimethylacetamidinate.", "series": [{"series": "On oxides, a metal atom takes 3 Me₂amd", "what_changes": "the surface", "here": "bare α-Al₂O₃(0001)"}, {"series": "On bare α-Al₂O₃(0001), one Al atom takes 3 of an anionic ligand", "what_changes": "the ligand", "here": "Me₂amd"}, {"series": "On bare α-Al₂O₃(0001), one Al atom takes one Me₂amd after another", "what_changes": "their number", "here": 3}, {"series": "On oxides, a metal atom takes as many Me₂amd as its valence", "what_changes": "the surface", "here": "bare α-Al₂O₃(0001)"}], "method": {"slab": "The slab was cut from the bulk crystal, with 4 Al–O₃–Al layers, of which the lowest is held. Its back is bare and relaxed. For this record DFT relaxed all but the 35 held atoms of the slab's 140 (Al₅₆O₈₄), in a periodic cell of 12.58 by 12.58 Å at 120° (1.37 nm²) that is 27.5 Å high.", "dft": "Plane-wave PAW DFT in our DFT code, with a cutoff of 570 eV (around which the plane waves fade out), the Γ point alone, Gaussian smearing of 0.02 eV and a dipole correction. Each gas is one molecule in a box, at the same cutoff. Structures were converged on r²SCAN+rVV10's own forces, to 0.03 eV/Å unless a doubt says otherwise, by our optimiser, in which a learned potential only chooses the next point. Each energy is then a single point with a search for lower electronic states, magnetic ones included. The values in HSE06-D3(BJ), rev-vdW-DF2, RPBE and ωB97M-V are such single points on r²SCAN+rVV10's structures, and not those methods' own minima or saddles. RPBE has no dispersion term, so can put a state that dispersion binds, as it does a large adsorbed molecule, far too high.", "search": "Each changed surface was searched with the potential PET-MAD-S 1.6, learned from r²SCAN without spin, with D3(BJ) added, in 432 to 480 relaxations from random starts, short hot dynamics, ligands placed anew, hops of anions and hops of protons. Only forms in which every ligand is whole and bonded to the reacting atom, and no other metal atom has moved by over 1.6 Å, were counted. Those counts include a deeper search, from new starts and with more moves of anions, for the surface with 2 Me₂amd on its Al atom and 2 H on its O atoms, the surface with 3 Me₂amd on its Al atom and 3 H on its O atoms and the surface without its Al atom and with 3 H in its place. The vacancy was also searched without the limit on moves, which gained 0.1 eV at most. More starts were then made from these states' forms and their relatives' (with other ligands, or more or fewer, on this slab or a like one), and most were first relaxed and ranked with a second learned potential. Such a start led DFT to the given form of [the surface with 3 Me₂amd on its Al atom and 3 H on its O atoms]. This record's counts and times leave out that ranking, and the starts that weren't kept. Molecules' shapes and spins were searched with the learned potential OrbMol-v2. DFT relaxed the lowest one or few of each, and its own lowest is given. A lower form may exist.", "crystal": "The bulk crystal is Al₂O₃ in the space group R-3c, relaxed in r²SCAN+rVV10, with a 5×5×5 mesh of k-points."}, "known_errors": ["This sort missed our check against whether acetylacetone etches oxide powders continuously, a little or not at all, which tests only an order. Over 9 cases, the energy of an atom's whole removal from one flat face in r²SCAN+rVV10 put 7 of 20 like pairs (35%) in the measured order, where the mark was 75% and chance gives 50%. So these energies alone don't tell which oxides an acid etches. No other acid was tested. Split afterwards, 4 of 6 pairs of one valence were right, but only 3 of the other 14. The likely reason is that these energies lack the entropy of the gas that is used up, and so favour a metal that takes more ligands.", "A search with twice the effort and another seed led DFT to a form of one of the changed surfaces over 0.1 eV lower in 11 of 46 repeated cases (by up to 1.33 eV). Those repeats were made without any deeper search. On halides, slabs with 1.5 to 2.1 times the atoms changed 12 cases' energies by 0.076 eV on average (2.1% of their mean size), and by at most 0.22. VASP, on the same structures and where it found the same total moments, changed 26 cases' energies by 0.035 eV on average (1.3% of their mean size), and by at most 0.18. A finer k-mesh changed 24 cases' energies by 0.007 eV on average (0.2% of their mean size), and by at most 0.08.", "With two or more ligands on the atom, one search alone can miss a far lower form. ", "Molecules and crystals passed our check of the changes between like cases, against measured or tabulated enthalpies, which include the vibrations that these energies lack. r²SCAN+rVV10's mean errors, with their shares of the enthalpies' mean size, were 0.17 eV (5%) for 19 sublimations of halides, 0.10 eV (9%) for 13 gaseous dimers and adducts, 0.31 eV (33%) for 9 gas reactions that each exchange two to four F for Cl (half of it from InF₃ alone) and 0.33 eV (35%) for 4 reactions that form gaseous acetylacetonates. In the first two groups its values mostly lie above the enthalpies. On r²SCAN+rVV10's structures the four shares were 4, 8, 50 and 52% in HSE06-D3(BJ); 11, 10, 39 and 46% in rev-vdW-DF2; 43, 42, 41 and 53% in RPBE; 4, 5, 35 and 24% in ωB97M-V.", "Energies are electronic ones, extrapolated to no smearing, with no zero-point, thermal or entropy terms and no spin–orbit coupling. They hold for this slab and coverage, and the slab's size wasn't varied for this case.", "These are differences between minima. No barrier was calculated, nor any decomposition of the ligands, and each gas is the one written molecule, though some would condense or form larger ones."], "values": [{"quantity": "energy to take up the last ligand from its acid", "definition": "[the surface with 2 Me₂amd on its Al atom and 2 H on its O atoms] + H(Me₂amd) → [the surface with 3 Me₂amd on its Al atom and 3 H on its O atoms]", "eV": {"r²SCAN+rVV10": -1.48, "HSE06-D3(BJ)": -1.39, "rev-vdW-DF2": -1.25, "RPBE": 0.35, "ωB97M-V": -1.52}, "agreement": "The 4 methods with dispersion agree on the sign, and span 0.27 eV, or 18% of r²SCAN+rVV10's value. RPBE, without dispersion, has the opposite sign to r²SCAN+rVV10."}, {"quantity": "energy for the atom to leave with its ligands", "definition": "[the surface with 3 Me₂amd on its Al atom and 3 H on its O atoms] → [the surface without its Al atom and with 3 H in its place] + Al(Me₂amd)₃", "eV": {"r²SCAN+rVV10": 5.75, "HSE06-D3(BJ)": 5.99, "rev-vdW-DF2": 5.18, "RPBE": 2.05, "ωB97M-V": 5.99}, "agreement": "The 4 methods with dispersion agree on the sign, and span 0.81 eV, or 14% of r²SCAN+rVV10's value. RPBE, without dispersion, has the same sign as r²SCAN+rVV10."}, {"quantity": "energy of the whole removal from this site", "definition": "[the starting surface] + 3 H(Me₂amd) → [the surface without its Al atom and with 3 H in its place] + Al(Me₂amd)₃", "eV": {"r²SCAN+rVV10": -1.08, "HSE06-D3(BJ)": -0.92, "rev-vdW-DF2": -0.98, "RPBE": -0.3, "ωB97M-V": -0.92}, "agreement": "The 4 methods with dispersion agree on the sign, and span 0.16 eV, or 15% of r²SCAN+rVV10's value. RPBE, without dispersion, has the same sign as r²SCAN+rVV10."}, {"quantity": "energy of the whole removal from the bulk crystal", "definition": "[one Al atom's share of the bulk crystal] + 3 H(Me₂amd) → Al(Me₂amd)₃ + 1.5 H₂O", "eV": {"r²SCAN+rVV10": 1.84, "HSE06-D3(BJ)": 1.85, "rev-vdW-DF2": 1.59, "RPBE": 1.4, "ωB97M-V": 1.92}, "agreement": "The 4 methods with dispersion agree on the sign, and span 0.33 eV, or 18% of r²SCAN+rVV10's value. RPBE, without dispersion, has the same sign as r²SCAN+rVV10."}], "notes": ["With 2 Me₂amd, the Al atom has moved 2.8 Å from its site.", "In the search for the surface with 3 Me₂amd on its Al atom and 3 H on its O atoms, the learned potential met a form 0.31 eV below the given one, in which a ligand was no longer bonded to the reacting atom, and which DFT didn't calculate. That form was passed over, so the state may be metastable.", "With 3 Me₂amd, the Al atom has moved 5.6 Å from its site."], "states": {"about": "All of these are r²SCAN+rVV10's, unless a key names another method. An atom's number is its place in the cell, and a bonded neighbour is any atom within about 1.3 times the sum of the covalent radii. A slab's gap and edges are those of the whole thin slab at its k-points, surface states and underside included, so they aren't the material's own. Where a molecule has no bound empty level, its LUMO is a state of its box. The dipole is the whole cell's, and is positive where its positive end is on top. Numbers differ from state to state. Positions are those of the reacting atom, its ligands and their bonded neighbours, or of the atoms around a vacancy, with the vacuum along +z.", "each": [{"state": "the starting surface", "formula": "Al₅₆O₈₄", "bonded_neighbours_Å": {"Al139": "O130 1.69, O126 1.69, O118 1.69"}, "bonds_that_tie_it_to_the_surface_Å": {"Al139": [1.69, 1.69, 1.69]}, "bader_charges_e": {"Al139": 2.55}, "gap_eV": {"r²SCAN+rVV10": 5.37, "HSE06-D3(BJ)": 6.18}, "band_edges_from_the_vacuum_eV": {"r²SCAN+rVV10": {"highest_filled": -6.65, "lowest_empty": -1.28}, "HSE06-D3(BJ)": {"highest_filled": -7.37, "lowest_empty": -1.19}}, "dipole_e_Å": 0.01, "positions_Å": "O118 10.56 3.56 12.62; O126 8.71 5.81 12.62; O130 7.69 3.08 12.62; Al139 8.98 4.15 12.76"}, {"state": "the surface with 2 Me₂amd on its Al atom and 2 H on its O atoms", "formula": "Al₅₆C₈H₂₀N₄O₈₄", "other_starts_relaxed_by_dft_lie_higher_by_eV": [0.08, 0.1, 0.14], "bonded_neighbours_Å": {"Al139": "O126 1.79, O133 1.91, O119 1.94, N157 1.96, N146 2.05, N142 2.20, C144 2.55", "H141": "O130 0.96", "H172": "O118 0.97"}, "bonds_that_tie_it_to_the_surface_Å": {"Al139": [1.79, 1.91, 1.94]}, "ligands'_bonds_to_metal_atoms_Å": ["Me₂amd: N142–Al135 1.94, N142–Al139 2.20, N146–Al139 2.05", "Me₂amd: N157–Al139 1.96, N161–Al140 1.89"], "rise_from_its_starting_place_Å": 1.08, "bader_charges_e": {"Al139": 2.57, "N142": -1.49, "N146": -1.4, "N157": -1.44, "N161": -1.47, "sum over the ligands": -1.65}, "gap_eV": {"r²SCAN+rVV10": 3.95, "HSE06-D3(BJ)": 4.87}, "dipole_e_Å": 0.8}, {"state": "the surface with 3 Me₂amd on its Al atom and 3 H on its O atoms", "formula": "Al₅₆C₁₂H₃₀N₆O₈₄", "other_starts_relaxed_by_dft_lie_higher_by_eV": [1.49, 1.7, 1.86, 1.89, 1.91, 1.96], "bonded_neighbours_Å": {"Al139": "O114 1.93, O121 2.00, O128 2.03, N174 2.04, N159 2.07, N144 2.09", "H141": "O126 0.96", "H142": "O130 0.96", "H143": "O118 0.97"}, "bonds_that_tie_it_to_the_surface_Å": {"Al139": [1.93, 2.0, 2.03]}, "ligands'_bonds_to_metal_atoms_Å": ["Me₂amd: N144–Al139 2.09, N148–Al137 1.88", "Me₂amd: N159–Al139 2.07, N163–Al135 1.88", "Me₂amd: N174–Al139 2.04, N178–Al134 1.89"], "rise_from_its_starting_place_Å": 1.4, "bader_charges_e": {"Al139": 2.56, "N144": -1.4, "N148": -1.48, "N159": -1.41, "N163": -1.49, "N174": -1.38, "N178": -1.47, "sum over the ligands": -2.5}, "gap_eV": {"r²SCAN+rVV10": 4.09, "HSE06-D3(BJ)": 4.52}, "band_edges_from_the_vacuum_eV": {"r²SCAN+rVV10": {"highest_filled": -4.58, "lowest_empty": -0.48}, "HSE06-D3(BJ)": {"highest_filled": -5.12, "lowest_empty": -0.6}}, "dipole_e_Å": 0.86, "positions_Å": "O114 14.04 6.63 12.78; O118 10.56 3.56 12.64; O121 13.26 4.23 12.83; O126 21.33 5.76 12.58; O128 15.69 4.73 12.79; O130 20.29 3.12 12.58; Al134 13.48 2.48 13.18; Al135 12.44 7.36 13.19; Al137 17.15 5.71 13.21; Al139 14.30 5.30 14.16; H141 21.48 6.15 13.44; H142 19.94 3.06 13.47; H143 9.66 3.91 12.73; N144 15.51 6.68 15.15; C145 15.00 8.00 15.53; C146 16.70 6.41 15.69; C147 17.21 7.10 16.92; N148 17.46 5.53 15.05; C149 18.69 5.02 15.63; H150 14.41 8.41 14.72; H151 14.38 7.97 16.43; H152 15.82 8.70 15.70; H153 17.84 7.95 16.63; H154 16.40 7.47 17.54; H155 17.83 6.42 17.50; H156 19.13 4.34 14.91; H157 18.50 4.48 16.56; H158 19.42 5.81 15.82; N159 12.56 5.64 15.23; C160 11.85 4.44 15.66; C161 12.05 6.76 15.73; C162 11.34 6.81 17.05; N163 12.14 7.84 14.98; C164 11.82 9.17 15.47; H165 11.92 3.67 14.90; H166 12.23 4.01 16.60; H167 10.78 4.64 15.78; H168 10.26 6.90 16.91; H169 11.54 5.93 17.66; H170 11.66 7.70 17.60; H171 12.07 9.88 14.69; H172 12.39 9.42 16.37; H173 10.75 9.27 15.68; N174 14.67 3.99 15.67; C175 14.89 4.64 16.97; C176 14.48 2.67 15.82; C177 15.12 1.94 16.98; N178 13.73 1.98 14.99; C179 13.45 0.58 15.29; H180 14.48 5.64 16.95; H181 15.95 4.71 17.25; H182 14.38 4.10 17.78; H183 14.41 1.75 17.79; H184 15.95 2.50 17.39; H185 15.48 0.97 16.63; H186 12.65 0.24 14.65; H187 14.31 -0.07 15.09; H188 13.15 0.46 16.34"}, {"state": "H(Me₂amd)", "formula": "C₄H₁₀N₂", "other_starts_relaxed_by_dft_lie_higher_by_eV": [0.05], "bonded_neighbours_Å": {"H1": "N2 1.00"}, "bader_charges_e": {"H1": 0.39, "N6": -1.24}}, {"state": "the surface without its Al atom and with 3 H in its place", "formula": "Al₅₅H₃O₈₄", "bonded_neighbours_Å": {"H140": "O130 0.96", "H141": "O126 0.97", "H142": "O118 0.96", "O130": "H140 0.96, Al111 1.80, Al102 1.89", "O118": "H142 0.96, Al107 1.80, Al104 1.89", "O126": "H141 0.97, Al112 1.79, Al105 1.86"}, "gap_eV": {"r²SCAN+rVV10": 5.38, "HSE06-D3(BJ)": 6.21}, "dipole_e_Å": 0.02, "positions_Å": "O118 10.51 3.57 12.57; O126 8.73 5.80 12.60; O130 7.70 3.14 12.57; H140 7.38 3.18 13.48; H141 8.92 4.85 12.69; H142 10.59 3.30 13.48"}, {"state": "Al(Me₂amd)₃", "formula": "AlC₁₂H₂₇N₆", "bonded_neighbours_Å": {"Al1": "N32 1.99, N6 1.99, N17 1.99, N2 1.99, N36 1.99, N21 1.99, C4 2.42, C34 2.42, C19 2.42"}, "bader_charges_e": {"Al1": 2.55, "N2": -1.42, "N6": -1.42, "N17": -1.42, "N21": -1.42, "N32": -1.42, "N36": -1.42}, "homo_lumo_gap_eV": {"r²SCAN+rVV10": 4.02, "HSE06-D3(BJ)": 4.25}, "positions_Å": "Al1 10.33 9.35 9.61; N2 10.95 10.86 10.74; C3 11.96 11.88 10.86; C4 10.08 10.56 11.69; C5 9.90 11.29 12.98; N6 9.37 9.49 11.34; C7 8.26 9.01 12.12; H8 12.56 11.87 9.96; H9 12.64 11.71 11.71; H10 11.54 12.89 10.97; H11 8.88 11.66 13.06; H12 10.06 10.61 13.82; H13 10.59 12.13 13.07; H14 7.45 9.74 12.21; H15 8.55 8.72 13.14; H16 7.85 8.13 11.63; N17 11.86 9.25 8.34; C18 12.35 9.67 7.06; C19 12.45 8.31 9.07; C20 13.76 7.68 8.71; N21 11.71 8.02 10.13; C22 12.15 7.15 11.19; H23 13.37 10.07 7.10; H24 12.34 8.86 6.32; H25 11.70 10.46 6.68; H26 13.68 7.20 7.73; H27 14.07 6.95 9.44; H28 14.53 8.45 8.62; H29 11.36 7.12 11.95; H30 12.32 6.12 10.86; H31 13.06 7.49 11.68; N32 9.02 10.31 8.46; C33 8.49 11.59 8.10; C34 8.47 9.17 8.08; C35 7.32 9.08 7.13; N36 9.08 8.14 8.65; C37 8.80 6.76 8.33; H38 8.47 11.76 7.02; H39 7.47 11.75 8.47; H40 9.12 12.37 8.54; H41 6.46 9.64 7.52; H42 7.01 8.06 6.94; H43 7.58 9.55 6.17; H44 9.49 6.14 8.90; H45 7.78 6.46 8.60; H46 8.95 6.52 7.27"}, {"state": "H₂O", "formula": "H₂O", "bonded_neighbours_Å": {"H1": "O2 0.96"}, "bader_charges_e": {"H1": 0.57, "O2": -1.14}}]}, "run_times": ["r²SCAN+rVV10 relaxation in our DFT code, with the learned potential PET-MAD choosing the steps, 14 runs (140 to 188 atoms): 36 to 403 s each on 16 vCPUs (AMD EPYC, AMD EPYC 9755, Intel Xeon).", "r²SCAN+rVV10 single point in our DFT code, with a search for lower electronic states, 14 runs (140 to 188 atoms): 47 to 214 s each on 16 vCPUs (AMD EPYC, AMD EPYC 9755, AMD EPYC 9R45, Intel Xeon).", "search for low forms with the learned potential PET-MAD and D3(BJ), 9 runs (142 to 188 atoms): 1,704 to 5,257 s each on 16 vCPUs (AMD EPYC, Intel Xeon).", "search for low forms with the learned potential PET-MAD and D3(BJ) (140 atoms): 2,277 s on 32 vCPUs (Intel Xeon).", "rev-vdW-DF2 single point in our DFT code, with a search for lower electronic states, 5 runs (140 to 188 atoms): 32 to 108 s each on 16 vCPUs (AMD EPYC, AMD EPYC 9755, Intel Xeon).", "RPBE single point in our DFT code, with a search for lower electronic states, 5 runs (140 to 188 atoms): 20 to 70 s each on 16 vCPUs (AMD EPYC, AMD EPYC 9755, Intel Xeon).", "HSE06-D3(BJ) single point in our DFT code, with a search for lower electronic states, 3 runs (140 to 142 atoms): 14 to 16 s each on one H200.", "ωB97M-V single point in our DFT code, with a search for lower electronic states, 2 runs (140 to 142 atoms): 20 to 26 s each on one H200.", "HSE06-D3(BJ) single point in our DFT code, with a search for lower electronic states (172 atoms): 604 s on 16 vCPUs (Intel Xeon).", "ωB97M-V single point in our DFT code, with a search for lower electronic states (172 atoms): 1,905 s on 16 vCPUs (AMD EPYC).", "HSE06-D3(BJ) single point in our DFT code, with a search for lower electronic states (188 atoms): 16 s on one H100.", "ωB97M-V single point in our DFT code, with a search for lower electronic states, 2 runs (142 to 188 atoms): 30 to 31 s each on one H100.", "search for a molecule's low forms with the learned potential OrbMol-v2, 3 runs (3 to 46 atoms): 8 to 192 s each on 8 vCPUs (AMD EPYC, Intel Xeon).", "r²SCAN+rVV10 relaxation of a molecule in our DFT code, with the learned potential OrbMol-v2 choosing the steps, 4 runs (3 to 46 atoms): 14 to 126 s each on 16 vCPUs (AMD EPYC).", "r²SCAN+rVV10 single point of a molecule in our DFT code, with a search for lower electronic states, 3 runs (3 to 16 atoms): 32 to 47 s each on 8 vCPUs (AMD EPYC).", "rev-vdW-DF2 single point of a molecule in our DFT code, with a search for lower electronic states, 2 runs (3 to 16 atoms): 18 to 47 s each on 8 vCPUs (AMD EPYC).", "RPBE single point of a molecule in our DFT code, with a search for lower electronic states, 2 runs (3 to 16 atoms): 11 to 29 s each on 8 vCPUs (AMD EPYC).", "HSE06-D3(BJ) single point of a molecule in our DFT code, with a search for lower electronic states, 2 runs (16 to 46 atoms): 27 to 147 s each on 16 vCPUs (AMD EPYC).", "ωB97M-V single point of a molecule in our DFT code, with a search for lower electronic states (16 atoms): 129 s on 16 vCPUs (AMD EPYC).", "r²SCAN+rVV10 single point of a molecule in our DFT code, with a search for lower electronic states (46 atoms): 91 s on 16 vCPUs (AMD EPYC).", "rev-vdW-DF2 single point of a molecule in our DFT code, with a search for lower electronic states (46 atoms): 65 s on 16 vCPUs (Intel Xeon).", "RPBE single point of a molecule in our DFT code, with a search for lower electronic states (46 atoms): 68 s on 16 vCPUs (Intel Xeon).", "a run of our DFT code that needed more memory (46 atoms): 228 s on 16 vCPUs (Intel Xeon).", "ωB97M-V single point of a molecule in our DFT code, with a search for lower electronic states (46 atoms): 664 s on 32 vCPUs (AMD EPYC 9755).", "HSE06-D3(BJ) single point of a molecule in our DFT code, with a search for lower electronic states (3 atoms): 20 s on 8 vCPUs (AMD EPYC).", "ωB97M-V single point of a molecule in our DFT code, with a search for lower electronic states (3 atoms): 66 s on 8 vCPUs (AMD EPYC).", "r²SCAN+rVV10 single point of the bulk crystal in our DFT code, with a search for lower electronic states (10 atoms): 4 s on 16 vCPUs (AMD EPYC).", "rev-vdW-DF2 single point of the bulk crystal in our DFT code, with a search for lower electronic states (10 atoms): 5 s on 16 vCPUs (AMD EPYC).", "RPBE single point of the bulk crystal in our DFT code, with a search for lower electronic states (10 atoms): 4 s on 16 vCPUs (AMD EPYC).", "HSE06-D3(BJ) single point of the bulk crystal in our DFT code, with a search for lower electronic states (10 atoms): 13 s on one H200.", "ωB97M-V single point of the bulk crystal in our DFT code, with a search for lower electronic states (10 atoms): 15 s on one H200."]}